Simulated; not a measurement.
{"formula": "Ba6Ag5Au", "space_group": "Cmmm", "property": "optical response and colour of a metal", "method": {"name": "r²SCAN", "program": "dft", "known_error": "In our tests on 21 metals, its reflectance near 633 nm missed the measured one by 4 percentage points in the median, but by 19 to 28 in copper, TiN and AuAl₂, and in an earlier test by 38 in VN."}, "notes": ["The spectrum is that of independent particles, without local fields or spin–orbit coupling. The free electrons' damping isn't calculated, but taken as 0.1 eV. The transitions between bands are smeared by 0.1 eV, and their lifetimes, which would smooth peaks and dips, are left out.", "A reflectance is a flat surface's at normal incidence, and the colour is that of its mirror reflection in daylight. They and ε are means over polarisations. The film is free-standing and has that mean ε, and the sunlight is AM1.5G. The sphere is far smaller than the wavelength, and a value for a range is a mean over photon energy. The dip is the lowest clear local minimum from 390 to 750 nm, and its place is only rough.", "r²SCAN puts the filled d bands of Ag too high, so any transitions from them begin too low, in a true metal by some tenths of an eV.", "The lowest plasmon is taken as the first energy at which ε₁ rises through zero with an ε₂ under 2, or under 5 if that zero is sharp. The strongest peak of energy loss can lie far higher. Over 8 eV ε₁ often grazes zero, so the plasmon can be many eV wide, and another zero could have counted. Its energy hasn't been tested against measurement."], "values": {"unscreened_plasma_energy_of_free_electrons_eV": 4.45, "least_unscreened_plasma_energy_over_polarisations_eV": 4.35, "polarisation_of_plasmon_and_onset": "none, as they are those of the mean ε", "lowest_plasmon_eV": 8.71, "interband_onset_eV": null, "reflectance_percent": {"450 nm": 50, "550 nm": 35, "633 nm": 24, "650 nm": 24}, "permittivity_at_633_nm": {"ε1": 3.1, "ε2": 5.0}, "dip_in_reflectance": {"wavelength_nm": 640, "reflectance_percent": 24}, "interband_ε2": {"0.5 eV": 5.4, "0.75 eV": 2.3, "1 eV": 2.4, "1.25 eV": 4.6, "1.5 eV": 6.3, "2 eV": 4.9, "3 eV": 8.2, "5 eV": 4.4}, "colour_CIELAB": {"L*": 65, "a*": -5, "b*": -17, "C*": 18}, "sunlight_absorbed_by_an_opaque_piece_percent": 50, "daylight_through_a_10_nm_film_percent": 45, "width_of_hyperbolic_range_eV": 0.0, "absorption_of_a_small_sphere_in_water_um2_per_um3": {"400 to 700 nm": 21, "700 to 1350 nm": 18}, "mean_interband_ε2_from_800_to_2500_nm": 3.8}, "structure": {"cell": {"a": 5.739, "b": 17.273, "c": 8.118}, "sites": [["Ba", "4k", 0, 0, 0.2566], ["Ba", "8n", 0, 0.3363, 0.2518], ["Ag", "2b", 0.5, 0, 0], ["Ag", "4i", 0, 0.1664, 0], ["Ag", "4j", 0, 0.1716, 0.5], ["Au", "2c", 0.5, 0, 0.5]], "relaxed_in": "r²SCAN", "starting_structure": "a calculated one from the Alexandria database"}, "ground_state": {"method": "r²SCAN", "program": "dft", "energy_above_hull_meV_per_atom": 37, "magnetic_order": "none"}, "notes_on_the_results": {"notes": ["The free electrons' plasma energy is 4.45 eV (4.5 along a, 4.3 along b and 4.5 along c). The mean ε₁ first rises through zero at 1.76 eV, but with an ε₂ of 5.5 that is too damped to count as a plasmon. The lowest zero that is sharp, or has little loss, is the plasmon at 8.71 eV. By axis, the lowest plasmons are: 6.81 eV (a zero at 1.74 eV is too damped) along a, none under 8 eV (a zero at 1.77 eV is too damped) along b and 6.80 eV (a zero at 1.76 eV is too damped) along c.", "Up to 8 eV, the mean ε₂ of the transitions between bands has local peaks of 6.3 at 1.5 eV, 13 at 2.6 eV, 4.5 at 5.1 eV and 2.5 at 7.2 eV. It is already over 1 at 0.3 eV, the lowest energy that is looked at, so no onset is given. A clear window, in which it stays under 1 just above the plasmon, is looked for only where the plasmon lies under 5 eV.", "Between 0.5 and 5 eV, a small sphere of it in water absorbs with its most prominent peak at 4.24 eV, where its cross-section for each volume is 81 μm² per μm³ and ε is −1.0 + 3.8i. The sphere's plasmon needs ε₁ near −3.5 and a small ε₂.", "From 4.44 eV to 4.50 eV, ε₁ is negative for one polarisation and positive for another. But to count as hyperbolic it has to be larger in size than ε₂ in both, and no such range is 0.05 eV wide. Within that stretch it comes nearest at 4.47 eV, where ε is 0.06 + 3.6i along a, −0.08 + 3.5i along b and 0.10 + 3.4i along c."]}, "run_times": {"this_property": ["r²SCAN single point with independent-particle optics (12 atoms, 144 k-points, 228 bands, k·p interpolation between the k-points): 3.2 min on 4 vCPUs (AMD EPYC)."]}}